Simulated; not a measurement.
{"formula": "Hf4ZrCo5", "space_group": "P4/mmm", "property": "relaxed structure and formation energy", "method": {"name": "r²SCAN", "program": "dft", "known_error": "On magnetic metals in our tests, it missed measured formation enthalpies by 0.08 eV per atom and volumes by 2% on average. Its competing phases and elements may have used any of our builds. Put on one zero, their energies agreed within 0.13 meV per atom in nine of ten, but about one magnetic run in fifty ended in another state."}, "notes": ["A learned potential took the relaxation's first steps, and DFT finished it. No distortion of lower symmetry was looked for, except any that an order of spins or orbitals brings, so the crystal may be unstable against one.", "The values with spin–orbit coupling rest on a further run, with no atom moved and the spins started along c. All the others leave it out.", "The hull is built from a list of measured and predicted phases of these elements, in the same method. Most of those were relaxed by a learned potential and then loosely by DFT, which in a few left the potential's cell as it was.", "In our tests the cohesive energies of 22 transition metals missed by 0.4 eV per atom on average, and a compound carries its elements' errors in proportion.", "The states at the Fermi level are averaged over about 0.1 eV.", "A label such as Hf1 counts that element's sites, in the structure's order.", "The formation energy is relative to hcp Hf, ω-Zr (lower in r²SCAN than its usual form) and ferromagnetic fcc Co (lower in r²SCAN than its usual form).", "Our list of phases has no other structure of this formula, so none was compared.", "r²SCAN puts the magnetic metals Cr, Fe and Co too low in energy beside many of their compounds, so one that has been made can seem unstable, most of all where that element is among its competing phases. In our tests, the formation energies of CoSb, Co₂P, Zr₂Co, HfCo₂, FeGe, FeSi and Cr₃Si lay about 0.1 to 0.2 eV per atom above measured ones, but those of Pt's alloys with Cr or Fe (CrPt₃, FePt, FePt₃ and Fe₃Pt) lay about as far below.", "r²SCAN can give a metal moments that are too large, or that the real one lacks, and can choose the wrong order."], "structure": {"cell": {"a": 3.175, "c": 15.902}, "sites": [["Hf", "2g", 0, 0, 0.2013], ["Hf", "2g", 0, 0, 0.4004], ["Zr", "1a", 0, 0, 0], ["Co", "1d", 0.5, 0.5, 0.5], ["Co", "2h", 0.5, 0.5, 0.1031], ["Co", "2h", 0.5, 0.5, 0.3012]], "relaxed_in": "r²SCAN", "before_relaxation": {"source": "a calculated one from the Alexandria database", "space_group": "P4/mmm", "cell": {"a": 3.141, "c": 15.952}, "sites": [["Hf", "2g", 0, 0, 0.2011], ["Hf", "2g", 0, 0, 0.4], ["Zr", "1a", 0, 0, 0], ["Co", "1d", 0.5, 0.5, 0.5], ["Co", "2h", 0.5, 0.5, 0.1066], ["Co", "2h", 0.5, 0.5, 0.3018]]}}, "values": {"formation_energy_eV_per_atom": -0.393, "energy_above_hull_meV_per_atom": 1, "cohesive_energy_eV_per_atom": 5.87, "band_gap_eV": 0.0, "states_at_fermi_level_per_eV_per_atom": 0.42, "unenhanced_sommerfeld_coefficient_mJ_per_K2_per_mol_of_atoms": 0.99, "density_g_per_cm3": 11.39, "volume_Å3_per_atom": 16.03, "magnetic_order": "ferromagnetic", "kind_of_order_is_decided_in_this_method": true, "net_moment_μB_per_formula_unit": 4.88, "formation_energy_with_spin_orbit_eV_per_atom": -0.401, "band_gap_with_spin_orbit_eV": 0.0, "states_at_fermi_level_with_spin_orbit_per_eV_per_atom": 0.43, "dimensions_of_bonding": 3, "is_polar": false, "nearest_neighbours_Å": {"Hf–Co": 2.73, "Zr–Co": 2.78}, "neighbours": {"Hf1": "8 Co (4 at 2.73 and 4 at 2.75 Å), 5 Hf (1 at 3.17 and 4 at 3.18 Å) and 1 Zr at 3.20 Å", "Hf2": "8 Co (4 at 2.74 and 4 at 2.75 Å) and 6 Hf (2 at 3.17 and 4 at 3.18 Å)", "Zr": "8 Co at 2.78 Å, 4 Zr at 3.18 Å and 2 Hf at 3.20 Å", "Co1": "8 Hf at 2.75 Å and 6 Co (2 at 3.16 and 4 at 3.18 Å)", "Co2": "4 Hf at 2.73 Å, 4 Zr at 2.78 Å and 5 Co (1 at 3.15 and 4 at 3.18 Å)", "Co3": "8 Hf (4 at 2.74 and 4 at 2.75 Å) and 6 Co (1 at 3.15, 1 at 3.16 and 4 at 3.18 Å)"}, "lowest_mixture_of_other_formulas": [{"formula": "HfCo", "space_group": "Pm-3m", "share_of_atoms": 0.8, "formation_energy_eV_per_atom": -0.412, "structure_is_from": "the Materials Project"}, {"formula": "ZrCo", "space_group": "Pm-3m", "share_of_atoms": 0.2, "formation_energy_eV_per_atom": -0.318, "structure_is_from": "the Materials Project"}], "energy_above_that_mixture_meV_per_atom": 1}, "run_times": {"relaxation_and_ground_state": ["The learned potential PET-OMat, first guess at the structure, which DFT may not use (10 atoms): 8 s on 4 vCPUs (Intel Xeon).", "r²SCAN single point, 6 runs (10 atoms): from 12 s (50 k-points, spin-polarised) to 34 s (256 k-points, spin-polarised, light settings) on 4 vCPUs (Intel Xeon), summing to 2.7 min.", "r²SCAN single point, 25 runs (spin-polarised): from 7 s (20 atoms, 128 k-points, light settings) to 3.7 min (40 atoms, 144 k-points) on 16 vCPUs, summing to 13 min.", "r²SCAN relaxation, 7 runs (spin-polarised): from 11 s (10 atoms, 288 k-points, 5 steps) to 6.1 min (40 atoms, 72 k-points, 6 steps) on 16 vCPUs, summing to 9.1 min.", "r²SCAN single point with band energies (10 atoms, 576 k-points, bands at 162 k-points, spin-polarised): 46 s on 16 vCPUs (Intel Xeon).", "r²SCAN single point with density of states (10 atoms, 162 k-points, 1,296-point k-mesh for the density of states, spin-polarised): 23 s on 16 vCPUs (Intel Xeon).", "r²SCAN+SOC single point with density of states (10 atoms, 162 k-points, 1,296-point k-mesh for the density of states): 26 s on 16 vCPUs (AMD EPYC).", "Together these used 6.6 vCPU-hours."]}}